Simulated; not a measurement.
{"formula": "RbSmO2", "space_group": "R-3m", "property": "self-trapping of a carrier as a small polaron", "of": {"carrier": "electron"}, "method": {"name": "r²SCAN supercell at one k-point, searched from several distortions in PBEsol, with the carrier's self-interaction avoided by taking its energy from an orbital of the distorted, neutral cell and its forces from a run with a twentieth of it", "program": "VASP 6.6.1, with our DFT code for the permittivities", "known_error": "In 34 cases in oxides and halides, of which only three were free holes, it agreed with measurement on whether a carrier traps itself."}, "notes": ["A starting distortion around a single atom was calculated for Rb and Sm, and for no other element. The 4f shell of Sm is frozen, so the electron can't go into it here. If it does in the real crystal, it is trapped more deeply.", "The remaining notes are on the crystal's structure and ground state.", "Sm is calculated as trivalent, with its 4f electrons held in the core, so their moment and levels are left out. Its PAW file is pslibrary's, regenerated with an added f projector that was set by agreement with VASP.", "Sm's empty 4f level may really lie below the conduction band, and narrow the gap.", "The gap in r²SCAN is usually too narrow, unless a real 4f level lies inside it."], "caution": "Some of these results are doubtful; see the notes after them.", "structure": {"cell": {"a": 3.582, "c": 19.619}, "sites": [["Rb", "3a", 0, 0, 0], ["Sm", "3b", 0, 0, 0.5], ["O", "6c", 0, 0, 0.2267]], "relaxed_in": "r²SCAN", "starting_structure": "a measured one from the Crystallography Open Database"}, "values": {"trapping_energy_eV": 0.0}, "ground_state": {"method": "r²SCAN", "program": "our DFT code", "energy_above_hull_meV_per_atom": 0, "magnetic_order_without_4f_moments": "none"}, "notes_on_the_results": {"notes": ["The supercell has 48 atoms, and its images lie 9.9 Å apart. In that cell, at one mean-value k-point, away from Γ, VASP relaxed three starting distortions with PBEsol, in which none bound the electron, and then the likeliest of them with r²SCAN. In r²SCAN, at that k-point, the undistorted cell's lowest empty orbital is 47% on Rb, 46% on Sm and 7% on O, counting only what lies within spheres about the atoms, which would miss much of it if it is s-like.", "No self-trapped electron was found. From the likeliest starting structure it spread too far to count as localised in both functionals, even when the forces that it exerts on the atoms were artificially increased. So the trapping energy is given as 0. A large polaron, wider than the cell, isn't ruled out.", "Another form of this crystal is 1 meV per atom lower, so this one may be unstable to a distortion that this supercell can't hold."]}, "run_times": {"this_property": ["Our DFT code, r²SCAN single point (4 atoms, 196 k-points): 5 s on 4 vCPUs (Intel Xeon).", "Our DFT code, r²SCAN DFPT Γ-point phonons, permittivity and Born charges with their ground state (4 atoms, 196 k-points, 256-point k-mesh for the field's response in a reduced basis, 672-point k-mesh for the sum of the electric susceptibility): 3.6 min on 4 vCPUs (Intel Xeon).", "pydefect, finite-size charge corrections: 2 s on 4 vCPUs (Intel Xeon)."]}}